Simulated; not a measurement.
{"formula": "Sr2PdPtGa4", "space_group": "Amm2", "property": "electric field gradients and quadrupole couplings", "method": {"name": "r²SCAN", "program": "our DFT code", "known_error": "These runs use's own PAW data, which differ from the ground state's."}, "notes": ["The gradients are for atoms at rest. Vzz is the tensor's principal value of largest size. A coupling is the size of eQVzz/h, for the isotope's tabulated quadrupole moment Q (Stone, IAEA, INDC(NDS)-0833, 2021). A site's number counts its element's sites in the structure's order.", "Spin–orbit coupling is left out, which can move the gradients at and beside Pt. In our tests it moved some heavy elements' by next to nothing, and Bi's in Bi₂Se₃ by over half.", "We haven't compared a gradient at Pt with measurement, so the known error doesn't cover it."], "caution": "Some of these results are doubtful; see the notes after them.", "structure": {"cell": {"a": 7.359, "b": 4.21, "c": 11.228}, "sites": [["Sr", "2a", 0, 0, 0], ["Sr", "2b", 0.5, 0, 0.1071], ["Pd", "2a", 0, 0, 0.2726], ["Pt", "2b", 0.5, 0, 0.8332], ["Ga", "4c", 0.1921, 0, 0.7226], ["Ga", "4c", 0.3082, 0, 0.3826]], "relaxed_in": "r²SCAN", "starting_structure": "a calculated one from the Open Quantum Materials Database"}, "values": {"sites": {"Sr1": {"Vzz_1e21_V_per_m2": 5.9, "asymmetry": 0.89, "isotope": "87Sr", "quadrupole_coupling_size_MHz": 43.5, "highest_NQR_line_MHz": 6.76}, "Sr2": {"Vzz_1e21_V_per_m2": -7.29, "asymmetry": 0.83, "isotope": "87Sr", "quadrupole_coupling_size_MHz": 53.7, "highest_NQR_line_MHz": 8.43}, "Pd": {"Vzz_1e21_V_per_m2": 6.46, "asymmetry": 0.15, "isotope": "105Pd", "quadrupole_coupling_size_MHz": 103, "highest_NQR_line_MHz": 30.8}, "Pt": {"Vzz_1e21_V_per_m2": 19.1, "asymmetry": 0.5, "Vzz_axis": "along c"}, "Ga1": {"Vzz_1e21_V_per_m2": 6.84, "asymmetry": 0.11, "isotope": "69Ga", "quadrupole_coupling_size_MHz": 28.3, "highest_NQR_line_MHz": 14.2}, "Ga2": {"Vzz_1e21_V_per_m2": 7.55, "asymmetry": 0.11, "isotope": "69Ga", "quadrupole_coupling_size_MHz": 31.2, "highest_NQR_line_MHz": 15.6}}}, "ground_state": {"method": "r²SCAN", "program": "our DFT code", "energy_above_hull_meV_per_atom": 37, "magnetic_order": "none"}, "notes_on_the_results": {"notes": ["By Löwdin's projections in our DFT code, Pt's d orbitals hold 9.00 electrons, and dxy + dx²−y² − (dxz + dyz)/2 − dz² is −0.09, with z along the axis of Vzz. These counts move charge from anions to cations, so they compare only between sites with like neighbours, and to about 0.03 electron. A positive imbalance makes Vzz more positive, but uneven p orbitals, which aren't counted, often outweigh it.", "The gradient at Pd and Pt is what is left of large parts that cancel. In our repeats of gradients over 0.3 × 10²¹ V/m² that passed our other checks, our DFT code's and VASP's sizes differed by over a quarter at 3 of 36 sites of Pd.", "At Sr1, Sr2, Pd, Ga1 and Ga2, a coarser mesh of k-points may change the gradient by up to a quarter, or by 0.04 × 10²¹ V/m² where it is small.", "Where the asymmetry is near 1, Vzz's sign and axis say little."]}, "run_times": {"this_property": ["Our DFT code, r²SCAN single point with electric field gradients (8 atoms, 2,240 k-points): 97 s on 4 vCPUs (Intel Xeon).", "Our DFT code, r²SCAN single point with electric field gradients on a coarser k-mesh as a check (8 atoms, 1,080 k-points): 87 s on 4 vCPUs (Intel Xeon).", "Our DFT code, r²SCAN single point (8 atoms, 540 k-points): 51 s on 4 vCPUs (AMD EPYC).", "Together these used 16 vCPU-minutes."]}}